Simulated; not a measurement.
{"formula": "YAl7N8", "space_group": "Cm", "property": "point defect", "of": {"defect": "Y on Al's site", "site": ["Al", "2a", 0.0957, 0, 0.6747]}, "method": {"name": "r²SCAN supercell at one k-point, searched from several starting structures in PBEsol, corrected for its size, and set against HSE06's band edges", "program": "VASP 6.6.1, with our DFT code for the band edges and the permittivity, and pydefect 0.10.1 for the correction", "known_error": "This sort of defect wasn't checked systematically, but donors' levels deeper than 0.1 eV were 0.4 eV from measured ones on average, and anion vacancies' 0.6 eV; formation energies were 0.5 eV off for Schottky and Frenkel pairs, nearly all in halides, and a like calculation of neutral oxygen vacancies was 0.8 eV off."}, "notes": ["An electron that might trap itself beside it wasn't sought. Only the nearest neighbours are listed, so longer bonds may be left out. HSE06 often makes so wide a gap too narrow, by a few tenths of an eV or, in the widest, by over 2 eV, so levels may lie further from one edge or both than is given, and one just inside the true gap may be missed. The edges' error also passes into the formation energies of charged states, and of those with a shallow or localised carrier.", "The remaining notes are on the crystal's structure and ground state.", "The gap in r²SCAN is typically 20 to 30% too narrow, by our tests."], "caution": "Some of these results are doubtful; see the notes after them.", "values": {"host_band_gap_eV": 4.53, "stable_charges": [0], "transition_levels": [], "formation_energy_with_fermi_level_at_valence_band_top_eV": {"0": 1.09, "-1": 5.99}, "formation_energy_with_fermi_level_in_mid_gap_eV": 1.09, "growth_for_these_energies": {"favours_the_defect": "most", "chemical_potentials_from_elements_at_0_K_eV": {"Y": -1.02, "Al": -0.36}, "in_equilibrium_with": ["the phases into which the crystal would decompose, in its place", "solid YN from the Materials Project"]}}, "structure": {"cell": {"a": 10.182, "b": 6.377, "c": 7.505, "beta": 132.21}, "sites": [["Y", "2a", 0, 0, 0], ["Al", "2a", 0.0957, 0, 0.6747], ["Al", "2a", 0.5066, 0, 0.017], ["Al", "2a", 0.5782, 0, 0.6701], ["Al", "4b", 0.2526, 0.2555, 0.5069], ["Al", "4b", 0.3453, 0.2474, 0.1841], ["N", "2a", 0.219, 0, 0.0078], ["N", "2a", 0.285, 0, 0.6752], ["N", "2a", 0.7011, 0, 0.0124], ["N", "2a", 0.7467, 0, 0.6391], ["N", "4b", 0.0348, 0.2706, 0.1953], ["N", "4b", 0.4445, 0.2547, 0.5126]], "relaxed_in": "r²SCAN", "starting_structure": "an ordered model of a disordered alloy, made by putting other elements into a structure from the Materials Project or the Crystallography Open Database and relaxing it with the learned potential PET-OMat"}, "ground_state": {"method": "r²SCAN", "program": "our DFT code", "energy_above_hull_meV_per_atom": 152, "magnetic_order": "none"}, "notes_on_the_results": {"notes": ["Charges from +2 to −2 were calculated, in a supercell of 64 atoms whose images lie 9.8 Å apart. There, at one mean-value k-point, away from Γ, VASP relaxed 18 defect structures with PBEsol, and then, with r²SCAN, the best at each charge that the defect held. A relaxation stops, often at its first step in the second functional, once it is predicted to gain under 4 meV more in the first or 8 meV in the second, and that gain is counted. One that runs out of steps may have up to 50 meV left. The size correction (after Kumagai and Oba) uses a static permittivity of 8.8 to 10.2 by axis. Of three sites it is on the one that is lowest at a charge of 0, by 0.04 and 0.56 eV in PBEsol. Its other charges were started only there, and on another site its levels may differ. Of the five sites that Al has, only three were calculated.", "Aligned by the mean electrostatic potential, HSE06's valence-band top lies 0.70 eV below r²SCAN's, and its conduction-band bottom 0.02 eV above r²SCAN's, whose gap is 3.80 eV with the supercell's settings. Unless it is said below, a deep level stays put while those edges move, so its depth changes by that edge's shift.", "No negative state was found to be stable in the gap (though the crossing (0/−1) lies only 0.37 eV inside the conduction band).", "At a charge of 0, it has 4 N at 2.19 to 2.24 Å, where Al had 4 N at 1.90 to 1.94 Å. At a charge of +1 the defect has the localised hole. 46% of its orbital is on one N, with 22% on one Y and 14% in all on two more N nearby. The first N's 3 bonds to Al, of 1.88 to 1.93 Å, lengthen by between 0.05 and 0.14 Å, and its bond to Y, of 2.16 Å, lengthens by 0.03 Å.", "These energies put the crystal 152 meV per atom above its competing phases of other formulas, so it is taken as level with them, which narrows the chemical potentials' range or fixes them.", "The following capture's numbers are only for information, and aren't settled, since the energy of one of its two charges isn't. At a charge of +1 the defect can capture an electron from the conduction-band bottom, which frees 4.01 eV. The atoms then move, by 2.1 amu^½ Å in mass-weighted distance, and give 0.73 eV to phonons, so the emission peaks at 3.28 eV. Of that relaxation, 0.22 eV is the correction for the cell's size, mostly for the ions' polarisation beyond it. The motion and its forces are only those within the cell. By the forces that set off that motion, the phonons' mean energy is 64 meV, and so the Huang–Rhys factor is 11. That makes the band 0.51 eV wide at half its height in the cold, and 0.55 eV at 300 K. The two states' parabolas cross 3.7 eV up, which is the classical barrier to capture without light. Any error in HSE06's gap passes into these energies.", "A hole traps itself beside it by 0.52 eV, and in the perfect crystal by 0.49 eV, so the defect hardly binds it, and the energy and levels at a charge of +1 aren't counted.", "These numbers aren't settled, and are only for information. With the Fermi level at the valence-band top, the formation energy came out at 3.58 eV at a charge of +2 and 0.57 eV at +1. A localised carrier's energy is from an orbital of the distorted cell without it, and moves with its band edge from r²SCAN to HSE06. Counted from the valence-band top, the runs put the level (+1/0) at 0.52 eV.", "With the Fermi level at the valence-band top, the formation energy is 11.47 eV at a charge of −2. By these runs that charge is never stable, and in a larger cell the defect may not keep it.", "N₂ is taken as no richer than at 1000 K and 1 bar, and all else is at 0 K. No growth is in equilibrium with so unstable a crystal. Its own atoms' chemical potentials are on average 0.15 eV higher than those that are used, and one element's may be several times that, which would shift the formation energies, but not the levels."]}, "run_times": {"this_property": ["Our DFT code, r²SCAN single point (16 atoms, 45 k-points): 6 s on 4 vCPUs (AMD EPYC).", "Our DFT code, HSE06 single point with band energies (16 atoms, 3×3×3 k-mesh, bands at 1 k-point): 25 s on 16 vCPUs (AMD EPYC).", "Our DFT code, r²SCAN single point with band energies (16 atoms, 108 k-points, bands at 4 k-points): 12 s on 4 vCPUs (AMD EPYC).", "Our DFT code, r²SCAN DFPT Γ-point phonons, permittivity and Born charges with their ground state (16 atoms, 45 k-points, 45-point k-mesh for the density and further k-points of its own for the field's response): 26 s on 16 vCPUs (AMD EPYC).", "pydefect, finite-size charge corrections, 23 runs: 2 to 3 s each on 4 vCPUs (AMD EPYC), summing to 56 s.", "Its runs, timed or not, include those on the perfect crystal, and any on an element, but not those behind its hull of competing phases."]}}